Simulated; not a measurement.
{"series": "Sc(cyclo[CCHCHCHCH])(Cp)* → Sc(Cp)* + cyclo[CCHCHCHCH]* (Cp is cyclopentadienyl, C5H5), on the clean faces of conductors", "what_changes": "the face", "about": "These values are gathered from the members' own records, and the series may have further members that aren't given here. A pair of members is compared in the methods that have both. The methods disagree on it if two put it in opposite orders, each by more than any stated margin, and it's otherwise too close to tell if one is within that margin. Signs are counted likewise. A percentage is null where the mean size is within the margin. Agreement between methods doesn't show that they're right.", "quantities": [{"quantity": "the reaction's energy, in eV", "methods_and_checks": ["Plane-wave PAW DFT. rev-vdW-DF2 made the structures and vibrations, from starts that learned potentials proposed, and r²SCAN+rVV10, optB88-vdW and RPBE are single points on those structures. optB88-vdW is close kin to rev-vdW-DF2, so their agreement shows little, and RPBE has no dispersion, so it binds large fragments too weakly. A star marks what is adsorbed. Each fragment is alone in its cell on a clean face, where a film that grows is crowded and rough. Energies are electronic, with no zero-point energy unless they say so. Against 9 binding energies of H, O and small molecules on Ru, Rh and Ir, derived from measurements, the mean absolute error was 0.33 eV (29% of the mean size) in rev-vdW-DF2, 0.49 (43%) in r²SCAN+rVV10, 0.33 (29%) in optB88-vdW and 0.29 (25%) in RPBE. In rev-vdW-DF2, all of them were too strong. RPBE's error is mostly that of NH₃ and two alkanes, which it binds too weakly or not at all. In rev-vdW-DF2, 7 differences between them of over 0.2 eV (0.61 on average) were 25% off, and 100% had the right sign. So rev-vdW-DF2 missed our pass mark (0.2 eV and 25%, with differences under 50% off and 85% right in sign). Trends between faces are barely tested. No measured case had a halogen, a precursor or a large ligand, or was on Mo or a compound. In all 26 whole reactions that were checked against tabulated enthalpies (of metal halides, carbonyls and RuO₄), all four methods put the way from the gaseous precursor to the film too far uphill, by a mean 1.6 to 1.9 eV a molecule (47% to 57% of the mean size). Their spread doesn't show this error, and how it's shared among the steps is unknown."], "members": [{"member": "Al₃Sc(111)", "rev-vdW-DF2": 0.46, "r²SCAN+rVV10": 0.5, "optB88-vdW": 0.48, "RPBE": 0.36}, {"member": "ScSi(010)", "rev-vdW-DF2": 1.59, "r²SCAN+rVV10": 1.58, "optB88-vdW": 1.52, "RPBE": 1.25}], "agreement": {"margin": 0.05, "all methods but RPBE": {"on_each_member's_sign": {"agree": 2, "disagree": 0}, "on_each_pair's_order": {"agree": 1, "disagree": 0}}, "all methods": {"on_each_member's_sign": {"agree": 2, "disagree": 0}, "on_each_pair's_order": {"agree": 1, "disagree": 0}}, "r²SCAN+rVV10 against rev-vdW-DF2": {"on_each_member's_sign": {"agree": 2, "disagree": 0}, "on_each_pair's_order": {"agree": 1, "disagree": 0}, "mean_difference": 0.015, "mean_absolute_difference_as_percent_of_the_mean_size": 2.4, "mean_absolute_difference_in_changes_between_members_as_percent_of_their_mean_size": 4.4}, "optB88-vdW against rev-vdW-DF2": {"on_each_member's_sign": {"agree": 2, "disagree": 0}, "on_each_pair's_order": {"agree": 1, "disagree": 0}, "mean_difference": -0.025, "mean_absolute_difference_as_percent_of_the_mean_size": 4.4, "mean_absolute_difference_in_changes_between_members_as_percent_of_their_mean_size": 8.0}, "RPBE against rev-vdW-DF2": {"on_each_member's_sign": {"agree": 2, "disagree": 0}, "on_each_pair's_order": {"agree": 1, "disagree": 0}, "mean_difference": -0.22, "mean_absolute_difference_as_percent_of_the_mean_size": 21.5, "mean_absolute_difference_in_changes_between_members_as_percent_of_their_mean_size": 21.2}}}, {"quantity": "the barrier, as the rise from the reactants to the highest of them, the top and the products, in eV", "methods_and_checks": ["Plane-wave PAW DFT. rev-vdW-DF2 made the structures and vibrations, from starts that learned potentials proposed, and r²SCAN+rVV10, optB88-vdW and RPBE are single points on those structures. optB88-vdW is close kin to rev-vdW-DF2, so their agreement shows little, and RPBE has no dispersion, so it binds large fragments too weakly. A star marks what is adsorbed. Each fragment is alone in its cell on a clean face, where a film that grows is crowded and rough. Energies are electronic, with no zero-point energy unless they say so. Against 15 barriers of small molecules on Ru, Rh, Ir and NiAl, derived from measurements (three are those of functionals that match molecular beams, one of them RPBE), the mean absolute error was 0.41 eV (46% of the mean size) in rev-vdW-DF2, 0.50 (55%) in r²SCAN+rVV10, 0.35 (39%) in optB88-vdW and 0.16 (18%) in RPBE. On average rev-vdW-DF2 put the 7 from the gas 0.56 eV (77%) too low, the 5 splittings on the surface 0.29 eV (31%) too low and the 3 recombinations 0.28 eV (22%) too high. In rev-vdW-DF2, 29 differences between them of over 0.2 eV (0.87 on average) were 58% off, and 86% had the right sign. So rev-vdW-DF2 missed our pass mark (0.2 eV and 25%, with differences under 50% off and 85% right in sign). RPBE met it. Trends between faces are barely tested. No measured case had a halogen, a precursor or a large ligand, or was on Mo or a silicide. In all 26 whole reactions that were checked against tabulated enthalpies (of metal halides, carbonyls and RuO₄), all four methods put the way from the gaseous precursor to the film too far uphill, by a mean 1.6 to 1.9 eV a molecule (47% to 57% of the mean size). Their spread doesn't show this error, and how it's shared among the steps is unknown."], "members": [{"member": "Al₃Sc(111)", "rev-vdW-DF2": 1.02, "r²SCAN+rVV10": 1.13, "optB88-vdW": 1.04, "RPBE": 0.98}, {"member": "ScSi(010)", "note": "On the lowest proposed path DFT found no saddle, and its products relaxed straight back to the reactants. The path may rise further, so the barrier is a lower bound for it. ", "rev-vdW-DF2": 2.23, "r²SCAN+rVV10": 2.47, "optB88-vdW": 2.23, "RPBE": 2.28}], "agreement": {"margin": 0.05, "all methods but RPBE": {"on_each_member's_sign": {"agree": 2, "disagree": 0}, "on_each_pair's_order": {"agree": 1, "disagree": 0}}, "all methods": {"on_each_member's_sign": {"agree": 2, "disagree": 0}, "on_each_pair's_order": {"agree": 1, "disagree": 0}}, "r²SCAN+rVV10 against rev-vdW-DF2": {"on_each_member's_sign": {"agree": 2, "disagree": 0}, "on_each_pair's_order": {"agree": 1, "disagree": 0}, "mean_difference": 0.175, "mean_absolute_difference_as_percent_of_the_mean_size": 10.8, "mean_absolute_difference_in_changes_between_members_as_percent_of_their_mean_size": 10.7}, "optB88-vdW against rev-vdW-DF2": {"on_each_member's_sign": {"agree": 2, "disagree": 0}, "on_each_pair's_order": {"agree": 1, "disagree": 0}, "mean_difference": 0.01, "mean_absolute_difference_as_percent_of_the_mean_size": 0.6, "mean_absolute_difference_in_changes_between_members_as_percent_of_their_mean_size": 1.7}, "RPBE against rev-vdW-DF2": {"on_each_member's_sign": {"agree": 2, "disagree": 0}, "on_each_pair's_order": {"agree": 1, "disagree": 0}, "mean_difference": 0.005, "mean_absolute_difference_as_percent_of_the_mean_size": 2.8, "mean_absolute_difference_in_changes_between_members_as_percent_of_their_mean_size": 7.4}}}]}